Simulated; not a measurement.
{"formula": "YSc3O6", "space_group": "Ia-3", "property": "core-level binding energy in X-ray photoemission", "of": {"line": "Y 3d5/2"}, "method": {"name": "HSE06 without the valence electrons' spin–orbit coupling, with a core electron taken out of one atom in a supercell of 40 atoms, and the valence electrons relaxed (ΔSCF)", "program": "dft", "known_error": "In our tests without moments, this calculation in HSE06 put 15 measured lines of elements past Ti too low by 0.4 to 2.8 eV, so only differences between one element's crystals should be set against measurements."}, "notes": ["The hole leaves the supercell charged. The DFT code adds 0.63 eV for its periodic images, with the electrons' permittivity of 4.2 that it gives in r²SCAN.", "Counted from the valence band's top, an energy tells as much of that top as of the atom's charge, and a spectrum that is counted from the Fermi level would lie higher.", "The energies are the calculation's own, with no measured line to set their scale. In the supercell, the DFT code's search for a lower state of the electrons was off. Satellites, vibrations and surfaces are left out.", "The remaining notes are on the crystal's structure and ground state.", "The gap in r²SCAN is typically 20 to 30% too narrow, by our tests."], "values": {"binding_energy_from_the_valence_band_top_eV": 152.69, "counted_from": "the valence band's top"}, "structure": {"cell": {"a": 10.032}, "sites": [["Y", "8a", 0, 0, 0], ["Sc", "24d", 0.2804, 0, 0.25], ["O", "48e", 0.1022, 0.1484, 0.6318]], "relaxed_in": "r²SCAN", "starting_structure": "an ordered model of a disordered alloy, made by putting other elements into a structure from the Materials Project or the Crystallography Open Database and relaxing it with the learned potential PET-OMat"}, "ground_state": {"method": "r²SCAN", "program": "dft", "energy_above_hull_meV_per_atom": 33, "magnetic_order": "none"}, "notes_on_the_results": {"notes": ["The same calculation in plain r²SCAN gives 154.71 eV. Part of that difference is the core's own, and alike in all of the element's crystals."]}, "run_times": {"this_property": ["HSE06 single point (40 atoms, 2×2×2 k-mesh): 21 s on 16 vCPUs (AMD EPYC).", "r²SCAN DFPT permittivity and Born charges with their ground state (40 atoms, 3×3×3 k-mesh, further k-points of its own for the field's response): 28 s on 16 vCPUs (AMD EPYC).", "pydefect, image-charge correction: 2 s on 4 vCPUs (AMD EPYC).", "HSE06 ΔSCF core-level binding energy from a ground state and a spin-polarised core-hole run (40 atoms, 2×2×2 k-mesh): 6.0 min on 16 vCPUs (Intel Xeon).", "r²SCAN single point (40 atoms, 2×2×2 k-mesh): 9 s on 4 vCPUs (AMD EPYC).", "r²SCAN ΔSCF core-level binding energy from a ground state and a spin-polarised core-hole run (40 atoms, 2×2×2 k-mesh): 20 s on 16 vCPUs (AMD EPYC).", "Together these used 1.9 vCPU-hours."]}}